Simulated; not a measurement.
{"formula": "SrTa2O6", "space_group": "Pnma", "property": "formation and cohesive energy", "units": {"formation energy": "eV per atom", "cohesive energy": "eV per atom"}, "notes": ["The measured volume is a single paper's, mostly at room temperature, and other papers' can differ from it by 1 or 2%.", "These energies are for 0 K, without zero-point motion, and without spin–orbit coupling unless their method names it.", "The starting structure is a measured one from the Crystallography Open Database, with 36 atoms in the primitive cell.", "A method without structure_from relaxed the crystal itself. Its time sums all of its runs on this crystal, with any search of magnetic orders. A method with structure_from starts from that ground state, whose runs its time leaves out, and so does one with relaxed_again_from, which then relaxes the crystal by its own method. Runs on elements and free atoms, which many crystals share, are mostly left out too. Machines differ, so like runs' times can differ severalfold. K-points are counted before symmetry."], "calculated": {"the local density approximation": [{"method": "LDA", "program": "our DFT code", "notes": ["Its PAW files were made for PBE, and in tests two programs' LDA formation energies typically differed by 0.01 eV per atom, and by 0.02 in oxides."], "values": {"formation energy": -3.366}, "volume_above_measured_percent": -3.4, "vCPU_hours": 0.21, "longest_run": "Our DFT code, LDA single point (36 atoms, 24 k-points, spin-polarised): 45 s on 4 vCPUs (AMD EPYC)"}], "GGAs": [{"method": "BLYP", "program": "our DFT code", "values": {"formation energy": -3.191}, "volume_above_measured_percent": 6.1, "vCPU_hours": 0.31, "longest_run": "Our DFT code, BLYP single point (36 atoms, 24 k-points, spin-polarised): 46 s on 4 vCPUs (AMD EPYC)"}, {"method": "PBE", "program": "VASP 6.6.1", "values": {"formation energy": -3.02}, "volume_above_measured_percent": 3.1}, {"method": "PBE", "program": "our DFT code", "values": {"formation energy": -3.022}, "volume_above_measured_percent": 3.0, "vCPU_hours": 0.26, "longest_run": "Our DFT code, PBE single point (36 atoms, 24 k-points, spin-polarised): 46 s on 4 vCPUs (AMD EPYC)"}, {"method": "PBEsol", "program": "our DFT code", "values": {"formation energy": -3.09}, "volume_above_measured_percent": -0.6, "vCPU_hours": 0.21, "longest_run": "Our DFT code, PBEsol single point (36 atoms, 24 k-points, spin-polarised): 46 s on 4 vCPUs (AMD EPYC)"}, {"method": "PBEsol", "program": "VASP 6.6.1", "values": {"formation energy": -3.093}, "volume_above_measured_percent": -0.4}, {"method": "revPBE", "program": "our DFT code", "values": {"formation energy": -2.867}, "volume_above_measured_percent": 5.3, "vCPU_hours": 0.23, "longest_run": "Our DFT code, revPBE single point (36 atoms, 24 k-points, spin-polarised): 47 s on 4 vCPUs (AMD EPYC)", "notes_on_the_results": {"notes": ["Its formation energy is from fcc Sr (space group Fm-3m, ferromagnetic in revPBE, unlike the real metal), bcc Ta (space group Im-3m) and O₂ molecules."]}}, {"method": "RPBE", "program": "our DFT code", "values": {"formation energy": -2.858}, "volume_above_measured_percent": 6.1, "vCPU_hours": 0.22, "longest_run": "Our DFT code, RPBE single point (36 atoms, 24 k-points, spin-polarised): 47 s on 4 vCPUs (AMD EPYC)", "notes_on_the_results": {"notes": ["Its formation energy is from fcc Sr (space group Fm-3m, ferromagnetic in RPBE, unlike the real metal), bcc Ta (space group Im-3m) and O₂ molecules."]}}], "GGAs with dispersion forces": [{"method": "BEEF-vdW", "program": "VASP 6.6.1", "values": {"formation energy": -3.053}, "volume_above_measured_percent": 3.8}, {"method": "optB86b-vdW", "program": "VASP 6.6.1", "values": {"formation energy": -3.208}, "volume_above_measured_percent": 0.7}, {"method": "optB88-vdW", "program": "VASP 6.6.1", "values": {"formation energy": -3.31}, "volume_above_measured_percent": 1.5}, {"method": "PBE+D3", "program": "our DFT code", "values": {"formation energy": -3.059}, "volume_above_measured_percent": 0.9, "vCPU_hours": 0.23, "longest_run": "Our DFT code, PBE+D3 single point (36 atoms, 24 k-points, spin-polarised): 47 s on 4 vCPUs (AMD EPYC)"}, {"method": "rev-vdW-DF2", "program": "VASP 6.6.1", "values": {"formation energy": -3.196}, "volume_above_measured_percent": 0.9}, {"method": "revPBE+D3", "program": "our DFT code", "values": {"formation energy": -2.951}, "volume_above_measured_percent": 1.1, "vCPU_hours": 0.22, "longest_run": "Our DFT code, revPBE+D3 single point (36 atoms, 24 k-points, spin-polarised): 47 s on 4 vCPUs (AMD EPYC)"}, {"method": "rVV10", "program": "VASP 6.6.1", "values": {"formation energy": -3.232}, "volume_above_measured_percent": 3.4}, {"method": "vdW-DF-cx", "program": "VASP 6.6.1", "values": {"formation energy": -3.138}, "volume_above_measured_percent": -0.1}, {"method": "vdW-DF2", "program": "VASP 6.6.1", "values": {"formation energy": -3.395}, "volume_above_measured_percent": 7.0}, {"method": "vdW-DF3-opt2", "program": "VASP 6.6.1", "values": {"formation energy": -3.232}, "volume_above_measured_percent": 0.5}], "meta-GGAs": [{"method": "MS2", "program": "VASP 6.6.1", "values": {"formation energy": -3.066}, "volume_above_measured_percent": 0.0}, {"method": "revTPSS", "program": "VASP 6.6.1", "notes": ["In our tests this functional took one or more elements, which it isn't run on, to energies that seem too low by over 0.1 eV per atom. A compound could do the same."], "values": {"formation energy": -3.01}, "volume_above_measured_percent": 1.1}, {"method": "r²SCAN", "program": "our DFT code", "values": {"formation energy": -3.296, "cohesive energy": 7.16}, "volume_above_measured_percent": 0.4, "vCPU_hours": 0.34, "longest_run": "Our DFT code, r²SCAN single point with band energies (36 atoms, 24 k-points, bands at 58 k-points): 22 s on 16 vCPUs (AMD EPYC)"}, {"method": "r²SCAN", "program": "VASP 6.6.1", "values": {"formation energy": -3.303, "cohesive energy": 7.13}, "volume_above_measured_percent": 0.5}, {"method": "r²SCAN", "program": "ABINIT 10.8.3", "notes": ["With this program's PAW files, the formation energies of some oxides, nitrides and fluorides lay 0.04 to 0.07 eV per atom from another program's in tests."], "values": {"formation energy": -3.294}, "volume_above_measured_percent": 0.4}, {"method": "r²SCAN+D3", "program": "our DFT code", "values": {"formation energy": -3.317}, "volume_above_measured_percent": -0.5, "vCPU_hours": 0.33, "longest_run": "Our DFT code, r²SCAN+D3 single point with band energies (36 atoms, 24 k-points, bands at 4 k-points): 25 s on 4 vCPUs (AMD EPYC)", "notes_on_the_results": {"notes": ["Its formation energy is from fcc Sr (space group Fm-3m, ferromagnetic in r²SCAN+D3, unlike the real metal; the moments lower it by about 8 meV per atom), bcc Ta (space group Im-3m) and O₂ molecules."]}}, {"method": "r²SCAN+D4", "program": "our DFT code", "values": {"formation energy": -3.335}, "volume_above_measured_percent": -0.2, "vCPU_hours": 0.31, "longest_run": "Our DFT code, r²SCAN+D4 single point with band energies (36 atoms, 24 k-points, bands at 4 k-points): 25 s on 4 vCPUs (AMD EPYC)", "notes_on_the_results": {"notes": ["Its formation energy is from fcc Sr (space group Fm-3m, ferromagnetic in r²SCAN+D4, unlike the real metal; the moments lower it by about 8 meV per atom), bcc Ta (space group Im-3m) and O₂ molecules."]}}, {"method": "r²SCAN+rVV10", "program": "our DFT code", "values": {"formation energy": -3.34, "cohesive energy": 7.31}, "volume_above_measured_percent": -0.6, "vCPU_hours": 0.36, "longest_run": "Our DFT code, r²SCAN+rVV10 single point with band energies (36 atoms, 24 k-points, bands at 4 k-points): 21 s on 16 vCPUs (Intel Xeon)", "notes_on_the_results": {"notes": ["Its formation energy is from fcc Sr (space group Fm-3m, ferromagnetic in r²SCAN+rVV10, unlike the real metal; the moments lower it by about 8 meV per atom), bcc Ta (space group Im-3m) and O₂ molecules."]}}, {"method": "SCAN", "program": "VASP 6.6.1", "values": {"formation energy": -3.271}, "volume_above_measured_percent": -0.7, "notes_on_the_results": {"notes": ["Its formation energy is from fcc Sr (space group Fm-3m, ferromagnetic in SCAN, unlike the real metal), bcc Ta (space group Im-3m) and O₂ molecules."]}}, {"method": "r²SCAN+rVV10, corrected for spin–orbit coupling", "program": "our DFT code", "structure_from": "r²SCAN+rVV10", "spin_orbit_shift_from": {"formation energy": "r²SCAN+rVV10+SOC in our DFT code"}, "values": {"formation energy": -3.337}, "vCPU_hours": 0.084, "longest_run": "Our DFT code, r²SCAN+rVV10+SOC single point with band energies (36 atoms, 18 k-points, bands at 12 k-points): 19 s on 16 vCPUs (AMD EPYC)", "notes_on_the_results": {"notes": ["Its formation energy is from fcc Sr (space group Fm-3m, ferromagnetic in r²SCAN+rVV10, unlike the real metal; the moments lower it by about 8 meV per atom), bcc Ta (space group Im-3m) and O₂ molecules."]}}, {"method": "r²SCAN, corrected for spin–orbit coupling", "program": "our DFT code", "structure_from": "r²SCAN", "spin_orbit_shift_from": {"formation energy": "r²SCAN+SOC in our DFT code"}, "values": {"formation energy": -3.292}, "vCPU_hours": 0.093, "longest_run": "Our DFT code, r²SCAN+SOC single point with band energies (36 atoms, 18 k-points, bands at 12 k-points): 21 s on 16 vCPUs (AMD EPYC)"}], "hybrid functionals": [{"method": "B3LYP", "program": "our DFT code", "values": {"formation energy": -3.327}, "volume_above_measured_percent": 3.2, "vCPU_hours": 1.0, "longest_run": "Our DFT code, B3LYP relaxation (36 atoms, 8 k-points, 7 steps): 1.7 min on 16 vCPUs (Intel Xeon)"}, {"method": "HSE06", "program": "our DFT code", "values": {"formation energy": -3.127}, "volume_above_measured_percent": 0.5, "vCPU_hours": 0.73, "longest_run": "Our DFT code, HSE06 relaxation (36 atoms, 8 k-points, 5 steps): 50 s on 16 vCPUs (AMD EPYC)", "notes_on_the_results": {"notes": ["Its formation energy is from fcc Sr (space group Fm-3m, ferromagnetic in the lowest state that our search found in HSE06, unlike the real metal; the moments lower it by about 5 meV per atom), bcc Ta (space group Im-3m) and O₂ molecules."]}}, {"method": "HSE06", "program": "VASP 6.6.1", "values": {"formation energy": -3.123}, "volume_above_measured_percent": 0.3}, {"method": "HSE06+D3", "program": "our DFT code", "values": {"formation energy": -3.136}, "volume_above_measured_percent": -2.1, "vCPU_hours": 0.81, "longest_run": "Our DFT code, HSE06+D3 relaxation (36 atoms, 8 k-points, 6 steps): 48 s on 16 vCPUs (AMD EPYC)", "notes_on_the_results": {"notes": ["Its formation energy is from fcc Sr (space group Fm-3m, ferromagnetic in the lowest state that our search found in HSE06+D3, unlike the real metal; the moments lower it by about 5 meV per atom), bcc Ta (space group Im-3m) and O₂ molecules."]}}, {"method": "HSEsol", "program": "our DFT code", "values": {"formation energy": -3.2}, "volume_above_measured_percent": -1.9, "vCPU_hours": 1.9, "longest_run": "Our DFT code, HSEsol relaxation (36 atoms, 8 k-points, 8 steps): 4.7 min on 16 vCPUs (AMD EPYC)", "notes_on_the_results": {"notes": ["Its formation energy is from fcc Sr (space group Fm-3m, ferromagnetic in the lowest state that our search found in HSEsol, unlike the real metal), bcc Ta (space group Im-3m) and O₂ molecules."]}}, {"method": "PBE0", "program": "our DFT code", "values": {"formation energy": -3.15}, "volume_above_measured_percent": 0.4, "vCPU_hours": 0.75, "longest_run": "Our DFT code, PBE0 relaxation (36 atoms, 8 k-points, 5 steps): 59 s on 16 vCPUs (AMD EPYC)"}, {"method": "r²SCAN0", "program": "our DFT code", "values": {"formation energy": -3.33}, "volume_above_measured_percent": -0.9, "vCPU_hours": 0.7, "longest_run": "Our DFT code, r²SCAN0 relaxation (36 atoms, 8 k-points, 6 steps): 57 s on 16 vCPUs (AMD EPYC)", "notes_on_the_results": {"notes": ["Its formation energy is from fcc Sr (space group Fm-3m, ferromagnetic in the lowest state that our search found in r²SCAN0, unlike the real metal), bcc Ta (space group Im-3m) and O₂ molecules."]}}, {"method": "r²SCANh", "program": "our DFT code", "values": {"formation energy": -3.309}, "volume_above_measured_percent": -0.1, "vCPU_hours": 0.76, "longest_run": "Our DFT code, r²SCANh relaxation (36 atoms, 8 k-points, 6 steps): 50 s on 16 vCPUs (AMD EPYC)", "notes_on_the_results": {"notes": ["Its formation energy is from fcc Sr (space group Fm-3m, ferromagnetic in the lowest state that our search found in r²SCANh, unlike the real metal; the moments lower it by about 15 meV per atom), bcc Ta (space group Im-3m) and O₂ molecules."]}}, {"method": "HSE06, corrected for spin–orbit coupling", "program": "our DFT code", "structure_from": "HSE06", "spin_orbit_shift_from": {"formation energy": "r²SCAN+SOC in our DFT code"}, "values": {"formation energy": -3.124}, "vCPU_hours": 1.9, "longest_run": "Our DFT code, HSE06+SOC single point (36 atoms, 12 k-points): 3.5 min on 32 vCPUs (Intel Xeon)", "notes_on_the_results": {"notes": ["Its formation energy is from fcc Sr (space group Fm-3m, ferromagnetic in the lowest state that our search found in HSE06, unlike the real metal; the moments lower it by about 5 meV per atom), bcc Ta (space group Im-3m) and O₂ molecules."]}}]}, "without_a_value": [{"methods": ["AM05 in VASP"], "why": "It ran, and gave no value of this that we count. Its report says: Elemental O couldn't be calculated in AM05, so there is no formation energy."}, {"methods": ["LAK in VASP"], "why": "It gave no result. The electrons did not reach self-consistency."}, {"methods": ["r²SCAN-L in VASP"], "why": "Our set-up doesn't run it."}, {"methods": ["OFR2 in VASP"], "why": "Our set-up doesn't run it."}], "notes_on_the_results": {"notes_on_several_methods": [{"methods": ["r²SCAN", "r²SCAN, corrected for spin–orbit coupling"], "note": "Its formation energy is from fcc Sr (space group Fm-3m, ferromagnetic in r²SCAN, unlike the real metal; the moments lower it by about 8 meV per atom), bcc Ta (space group Im-3m) and O₂ molecules."}]}}